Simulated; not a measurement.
{"formula": "YCu4Co3O12", "space_group": "Im-3", "property": "relaxed structure and formation energy", "method": {"name": "r²SCAN+U (U = 2.3 eV on Co)", "program": "dft", "known_error": "On oxides and halides with a U in our tests, it missed measured formation enthalpies by 0.03 eV per atom and volumes by 1% on average. Its competing phases and elements may have used any of our builds. Put on one zero, their energies agreed within 0.13 meV per atom in nine of ten, but about one magnetic run in fifty ended in another state."}, "notes": ["A learned potential took the relaxation's first steps, and DFT finished it. No distortion of lower symmetry was looked for, except any that an order of spins or orbitals brings, so the crystal may be unstable against one.", "The hull is built from a list of measured and predicted phases of these elements, in the same method. Most of those were relaxed by a learned potential and then loosely by DFT, which in a few left the potential's cell as it was.", "The energies of the metals with a U, and of O₂, F₂ and Cl₂, each have a shift that is fitted to measured formation enthalpies.", "The formation energy is relative to hcp Y (ferromagnetic in r²SCAN, unlike the real metal; the moments lower that metal by about 40 meV per Y atom), fcc Cu, Co's fitted energy and O₂'s fitted energy.", "Our list of phases has no other structure of this formula, so none was compared.", "r²SCAN binds monovalent Cu in oxides too weakly against divalent Cu and the metal, by about 0.1 eV for each Cu atom in our test against measurement. So it makes Cu₂O unstable against CuO and Cu, though the real one is stable.", "Its gap is called direct or indirect in the zone of the magnetic cell, which is twice as large as the crystal's primitive cell and folds its bands.", "r²SCAN+U can choose the wrong magnetic order, or give one to a crystal that really has none."], "caution": "Some of these results are doubtful; see the notes after them.", "values": {"formation_energy_eV_per_atom": -1.246, "energy_above_hull_meV_per_atom": 86, "band_gap_eV": 0.55, "gap_is_direct": false, "least_direct_gap_eV": 0.76, "density_g_per_cm3": 6.22, "volume_Å3_per_atom": 9.5, "magnetic_order": "antiferromagnetic", "kind_of_order_is_decided_in_this_method": true, "net_moment_μB_per_formula_unit": 0.0, "dimensions_of_bonding": 3, "is_polar": false, "nearest_neighbours_Å": {"Co–O": 1.86, "Cu–O": 1.94, "Y–O": 2.56}, "neighbours": {"Y": "12 O at 2.56 Å [YO₁₂ icosahedron]", "Cu": "6 O at 1.94 Å [CuO₆ octahedron]", "Co": "4 O at 1.86 Å [CoO₄ square, angles 84 to 96°]", "O": "1 Co at 1.86 Å, 2 Cu at 1.94 Å and 1 Y at 2.56 Å"}, "shortest_distances_of_other_pairs_Å": {"Y–Cu": 3.14, "Cu–Co": 3.14, "Y–Co": 3.62, "Cu–Cu": 3.62, "Co–Co": 3.62}, "lowest_mixture_of_other_formulas": [{"formula": "YCu2O4", "space_group": "C2/c", "share_of_atoms": 0.35, "formation_energy_eV_per_atom": -1.995, "structure_is_from": "the Materials Project"}, {"formula": "Co3O4", "space_group": "Fd-3m", "share_of_atoms": 0.35, "formation_energy_eV_per_atom": -1.309, "structure_is_from": "the Materials Project"}, {"formula": "Cu3O4", "space_group": "P2_1/c", "share_of_atoms": 0.233, "formation_energy_eV_per_atom": -0.753, "structure_is_by_analogy": true}, {"formula": "O2", "share_of_atoms": 0.067}], "energy_above_that_mixture_meV_per_atom": 86}, "structure": {"cell": {"a": 7.244}, "sites": [["Y", "2a", 0, 0, 0], ["Cu", "8c", 0.25, 0.25, 0.25], ["Co", "6b", 0, 0.5, 0.5], ["O", "24g", 0, 0.1719, 0.3088]], "relaxed_in": "r²SCAN+U (U = 2.3 eV on Co)", "before_relaxation": {"source": "a calculated one from the Alexandria database", "space_group": "Im-3", "cell": {"a": 7.329}, "sites": [["Y", "2a", 0, 0, 0], ["Cu", "8c", 0.25, 0.25, 0.25], ["Co", "6b", 0, 0.5, 0.5], ["O", "24g", 0, 0.1712, 0.3087]]}}, "notes_on_the_results": {"notes": ["One compound that might be among its lowest competing phases, Cu₅Co₁₉O₃₂ (structure by analogy, space group R3m, with 56 atoms in its primitive cell), went uncalculated, so the energy above the hull may be too low.", "Through its 12 O, Y shares faces with 8 Cu, and edges with 6 Co. Through its 6 O, Cu shares faces with 2 Y, and corners with 6 Cu (Cu–O–Cu 137°) and 6 Co. Through its 4 O, Co shares edges with 2 Y, and corners with 8 Cu.", "Occupations of the d shells' natural orbitals, out of 1 for each spin, with U = 2.3 eV on Co: Co, majority 1.00, 0.99 × 2, 0.98, 0.61 and minority 0.98, 0.97, 0.41, 0.14, 0.08.", "The electrons with a U may settle in several states, and this is the lowest that a search found in this cell.", "The crystal has moments on Cu, which has no U, and in our tests on such compounds the gap in r²SCAN+U was typically a third of HSE06's."]}, "run_times": {"relaxation_and_ground_state": ["The learned potential PET-OMat, first guess at the structure, which DFT may not use (20 atoms): 16 s on 4 vCPUs (Intel Xeon).", "r²SCAN+U single point, 4 runs (20 atoms, spin-polarised): from 22 s (4×4×4 k-mesh) to 50 s (60 k-points) on 4 vCPUs (Intel Xeon), summing to 2.5 min.", "r²SCAN+U single point, 29 runs: from 17 s (20 atoms, 180 k-points, light settings) to 4.0 min (40 atoms, 90 k-points, spin-polarised, light settings) on 16 vCPUs, summing to 39 min.", "r²SCAN+U search for the lowest filling of the orbitals, 3 runs (spin-polarised, light settings): from 1.7 min (40 atoms, 8 k-points) to 14 min (20 atoms, 3×3×3 k-mesh) on 4 vCPUs (Intel Xeon), summing to 25 min.", "r²SCAN+U relaxation, 6 runs (spin-polarised): from 45 s (20 atoms, 192 k-points, 5 steps) to 4.7 min (40 atoms, 48 k-points, 8 steps) on 16 vCPUs (Intel Xeon), summing to 12 min.", "r²SCAN+U single point, 17 runs (spin-polarised, light settings): from 49 s to 8.4 min (both of those: 20 atoms, 180 k-points) on 16 vCPUs (Intel Xeon), summing to 57 min.", "r²SCAN+U single point with band energies, 4 runs (40 atoms, 96 k-points, spin-polarised): from 53 s (bands at 10 k-points) to 2.9 min (bands at 103 k-points) on 16 vCPUs (Intel Xeon), summing to 7.8 min.", "Together these used 33 vCPU-hours."]}}